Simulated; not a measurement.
{"formula": "CsInCl3", "space_group": "I4/m", "property": "relaxed structure and ground state", "method": {"name": "r²SCAN+D4", "program": "dft", "in_general": "The crystal is relaxed with density functional theory in a plane-wave PAW code, using r²SCAN+D4, with spin. That is r²SCAN, a meta-GGA functional, with the D4 correction for dispersion forces. DFT starts from a learned potential's guess (PET-MAD or PET-OMat) where that lies near the starting structure, and from the starting structure too where the guess goes far. A few collinear magnetic orders are tried wherever a moment survives, and the relaxation keeps the starting symmetry unless such an order lowers it. All this is at 0 K, for perfectly ordered crystals, without zero-point energy, spin–orbit coupling or a Hubbard U. D4 adds an attraction between pairs of atoms, whose strength goes by their elements, their numbers of neighbours and their estimated charges, and a term for triples. For many elements the pairs' strength can change abruptly with the number of neighbours, which put steps of up to 40 meV per atom in the energies of their measured crystals as we scaled the cells. Such steps turned up with Be, Na, Mg, K, Ca, Cr, Mn, Fe, Co, Ni, Rb, Sr, Tc, Ru, Pd, In, Sn, Cs, Ba, Eu, Re, Os, Tl and Pb, though seldom with some of them. Smaller ones, of up to about 7 meV per atom, also turned up with some of the other elements, most often Mo and W."}, "notes": ["The dispersion term of r²SCAN+D4 can change abruptly with an atom's number of neighbours. As we scaled measured crystals' cells, this put steps of up to 8 meV per atom in the energies of some with In, and of up to 5 meV per atom in the energies of some with Cs. We didn't check this crystal or its elements' references for such a step. One could make its cell and energy wrong."], "values": {"volume_Å3_per_atom": 31.85, "density_g_per_cm3": 3.69, "formation_energy_eV_per_atom": -1.773, "band_gap_eV": 2.2, "least_direct_gap_eV": 2.3, "magnetic_order": "none"}, "structure": {"cell": {"a": 16.982, "c": 11.045}, "sites": [["Cs", "4d", 0, 0.5, 0.25], ["Cs", "16i", 0.1092, 0.2114, 0.2207], ["In", "2a", 0, 0, 0], ["In", "2b", 0, 0, 0.5], ["In", "8h", 0.0922, 0.6933, 0], ["In", "8h", 0.2439, 0.4171, 0], ["Cl", "4e", 0, 0, 0.2713], ["Cl", "8h", 0.0486, 0.8356, 0], ["Cl", "8h", 0.0497, 0.3515, 0], ["Cl", "8h", 0.1369, 0.553, 0], ["Cl", "8h", 0.2346, 0.7396, 0], ["Cl", "8h", 0.3635, 0.5607, 0], ["Cl", "16i", 0.0933, 0.6982, 0.2319]], "relaxed_in": "r²SCAN+D4", "starting_structure": "a calculated one from the Open Quantum Materials Database", "before_relaxation": {"space_group": "I4/m", "cell": {"a": 17.144, "c": 11.125}, "sites": [["Cs", "4d", 0, 0.5, 0.25], ["Cs", "16i", 0.1081, 0.2121, 0.2206], ["In", "2a", 0, 0, 0], ["In", "2b", 0, 0, 0.5], ["In", "8h", 0.0928, 0.6943, 0], ["In", "8h", 0.244, 0.4163, 0], ["Cl", "4e", 0, 0, 0.2711], ["Cl", "8h", 0.0482, 0.8363, 0], ["Cl", "8h", 0.0486, 0.351, 0], ["Cl", "8h", 0.1374, 0.5544, 0], ["Cl", "8h", 0.2351, 0.7421, 0], ["Cl", "8h", 0.3642, 0.5626, 0], ["Cl", "16i", 0.0942, 0.6995, 0.2325]]}}, "notes_on_the_results": {"notes": ["Relaxed CsInCl₃: space group I4/m, 50 atoms in the primitive cell, 31.85 Å³ per atom, 3.69 g/cm³", "Neighbours: Cs1 has 12 Cl (4 at 3.72, 4 at 3.73 and 4 at 3.83 Å) [CsCl₁₂ cuboctahedron]. Cs2 has 11 Cl at 3.44 to 4.13 Å. In1 has 6 Cl (4 at 2.91 and 2 at 3.00 Å) [InCl₆ octahedron]. In2 and In3 have 6 Cl at 2.50 to 2.56 Å [InCl₆ octahedron]. In4 has 7 Cl at 2.94 to 3.48 Å [distorted InCl₇ pentagonal bipyramid]. Cl1, Cl2, Cl4 and Cl7 have 2 In (1 at 2.50 to 2.56 and 1 at 2.91 to 3.07 Å) (159 to 180° apart) and 4 Cs at 3.68 to 4.13 Å. Cl3 and Cl5 have 2 In (1 at 2.53 to 2.54 and 1 at 3.11 to 3.48 Å) and 4 Cs at 3.55 to 3.91 Å. Cl6 has 3 In (1 at 2.54, 1 at 3.17 and 1 at 3.44 Å) and 2 Cs at 3.44 Å.", "Formation energy: −1.773 eV per atom, from bcc Cs (space group Im-3m), fcc In (space group Fm-3m, not its usual form) and Cl₂ molecules.", "Magnetism: no moments survive from a start with parallel spins.", "Band gap (r²SCAN+D4): 2.20 eV, indirect, from the zone-boundary point k = (0.5, 0.5, 0) to the zone-boundary point k = (0.5, 0, 0.5). The least direct gap is 2.30 eV, at the zone-boundary point k = (0.5, 0, 0.5). Here k is in the reciprocal axes of the conventional cell."]}, "run_times": {"this_calculation": ["The learned potential PET-MAD, first guess at the structure, which DFT may not use (50 atoms): 18 s on 4 vCPUs (AMD EPYC).", "r²SCAN+D4 single point (50 atoms, 2×2×2 k-mesh, spin-polarised): 94 s on 16 vCPUs (Intel Xeon).", "r²SCAN+D4 relaxation, 2 runs (50 atoms): 19 s (45 k-points, 2 steps) and 21 s (2×2×2 k-mesh, 7 steps) on 16 vCPUs (AMD EPYC).", "r²SCAN+D4 single point with band energies, 2 runs (50 atoms, 2×2×2 k-mesh): 32 s (bands at 34 k-points) and 84 s (bands at 38 k-points) on 16 vCPUs (AMD EPYC).", "Together these used 68 vCPU-minutes."]}}